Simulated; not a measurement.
{"reaction": "SiCpCl3 → SiCl3 + Cp", "what": "Loss of Cp from trichloro(cyclopentadienyl)silane as a radical, in the gas", "ligands": {"Cp": "cyclopentadienyl"}, "about": "Each species is calculated as one uncharged molecule in vacuum, in its lowest form found, whatever its form in a real solid, liquid or vapour. Molecules are chosen to fill series, and some have never been made.", "series": ["Loss of Cp from MCpCl3 as a radical, in the gas", "Loss of X from SiCl3X as a radical, in the gas", "Loss of Cp from SiCpZ3 as a radical, in the gas"], "method": {"program": "Our DFT code, in Gaussian basis sets, with all electrons and scalar relativity (X2C).", "structures": "Shapes, conformers and spins were searched with the learned potential OrbMol-v2. The lowest few of each spin were then relaxed in PBE0-D3(BJ), which also gave the harmonic vibrations. That used x2c-TZVPPall on C and H, and the energies' basis on other atoms.", "energies": "Single points on those structures, each with a search for lower electronic states, in x2c-TZVPPall (quadruple zeta from K on) with added diffuse functions, and with no counterpoise correction. Open shells are unrestricted, and so is a singlet where that lowers it. Each species has the spin that is lowest in ωB97M-V, which is the main method. ωB97M(2) is a double hybrid.", "CCSD(T)": "On restricted Hartree–Fock orbitals, in x2c-TZVPPall, plus MP2's change on going to x2c-QZVPPall with added diffuse functions. Hf to Hg instead have cc-pwCVTZ-PP and cc-pwCVQZ-PP, with core potentials. The valence is correlated, with any shells just under it, and the rest is frozen. It isn't extrapolated to a complete basis.", "ωB97M-V in PySCF": "A repeat in a second code, PySCF, on the same structures, in def2-TZVPPD, which has core potentials beyond Kr and otherwise no relativity.", "thermal_terms": "An ideal gas at 1 bar, of rigid rotors with PBE0-D3(BJ)'s unscaled harmonic vibrations. The entropy of modes under about 100 cm⁻¹ is damped by Grimme's formula. Only one conformer counts, so entropies and free energies of floppy molecules are rough. All the methods share these terms, and the spin–orbit shift.", "charges_and_bond_orders": "Intrinsic charges and spin populations come from our DFT code's own form of intrinsic atomic orbitals, and bond orders are Wiberg–Mayer indices in similar orbitals.", "spin_orbit_coupling": "Only degenerate radicals' first-order lowering is counted, from their PBE0 orbitals, or for a free atom from our DFT code's built-in PBE atom."}, "check_against_measurements": "This reaction counts as unchecked, as the check had too few cases like it. On 36 measured main-group bond enthalpies (nearly all to H, halogens or alkyls, and none of them to Ga or In), ωB97M-V is off by a mean of 10 kJ/mol (3.1%), and passes the marks that were set beforehand.", "check_of_the_search": "Of 139 random reactions that were searched again, with 2.5 times the effort and other random starts, 0 of 263 species and 2 of 32 saddles came out over 4 kJ/mol lower. The largest fall in a barrier was 41 kJ/mol (13%). The reaction enthalpies moved by a mean of 0.1 kJ/mol (0.04%). That leaves out 1 whose repeat hadn't ended.", "products_less_reactants": {"enthalpy_at_298_K_kJ_per_mol": {"ωB97M-V": 320.4, "PBE0-D3(BJ)": 302.1, "r²SCAN-D4": 285.3, "ωB97M(2)": 326.2, "CCSD(T)": 321.0, "ωB97M-V in PySCF": 320.9}, "agreement": "The 6 values agree on its sign. They span 41 kJ/mol, or 13% of ωB97M-V's.", "its_parts_kJ_per_mol": {"ωB97M-V electronic energy": 333.7, "spin–orbit shift": 0.0, "PBE0-D3(BJ) zero-point energy": -16.6, "heating to 298 K": 3.2}, "PBE0-D3(BJ)_entropy_at_298_K_J_per_mol_K": 195, "ωB97M-V_Gibbs_energy_at_1_bar_kJ_per_mol": {"298 K": 262, "500 K": 222, "700 K": 182}, "D3(BJ)_dispersion's_part_of_PBE0's_value_kJ_per_mol": 19.4}, "the_broken_bond_in_PBE0-D3(BJ)": {"ligand": "Cp", "binds": "by 1 of its 5 possible donor atoms", "distances_Å": {"Si–C": [1.872, 2.725, 2.726, 3.561, 3.561]}, "sum_of_those_bonds'_orders": 0.89, "relaxed_force_constant_N_per_m": 263, "ligand's_intrinsic_charge_e": -0.26, "ligand's_Bader_charge_e": -0.63, "electronic_energy_to_part_the_unrelaxed_fragments_kJ_per_mol": 374, "their_relaxation_afterwards_kJ_per_mol": {"the rest": -1, "the ligand": -58}}, "ceilings_on_the_rate": {"method": "A rough ceiling, as no path was searched: the equilibrium constant, times the rate at which the two products would rejoin if every collision of hard spheres 5 Å across did so, and at most kT/h. A barrier to rejoining, a change of spin or the need to line up makes the real rate lower, perhaps by powers of ten. It's the forward rate alone, in the high-pressure limit, so a small molecule at a reactor's pressure can be far slower, and a surface far faster. The rates aren't checked against measurements, and an error of 10 kJ/mol changes one 8-fold at 300 °C. The methods share their entropies, whose error can be tenfold too, and isn't in the spread.", "200 °C": {"log10_of_the_rate_per_s": {"PBE0-D3(BJ)": -13.3, "r²SCAN-D4": -11.5, "ωB97M(2)": -16.0, "CCSD(T)": -15.4}, "spread_across_methods_in_powers_of_ten": 4.5, "in_ωB97M-V": {"set_by": "the products' parting", "ΔH_kJ_per_mol": 320, "log10_of_the_prefactor_of_exp(−ΔH/RT)_per_s": 20.0}}, "300 °C": {"log10_of_the_rate_per_s": {"PBE0-D3(BJ)": -7.5, "r²SCAN-D4": -6.0, "ωB97M(2)": -9.7}, "spread_across_methods_in_powers_of_ten": 3.7, "in_ωB97M-V": {"set_by": "the products' parting", "ΔH_kJ_per_mol": 319, "log10_of_the_prefactor_of_exp(−ΔH/RT)_per_s": 19.9}}, "400 °C": {"log10_of_the_rate_per_s": {"PBE0-D3(BJ)": -3.4, "r²SCAN-D4": -2.1, "ωB97M(2)": -5.3}, "spread_across_methods_in_powers_of_ten": 3.2, "in_ωB97M-V": {"set_by": "the products' parting", "ΔH_kJ_per_mol": 318, "log10_of_the_prefactor_of_exp(−ΔH/RT)_per_s": 19.8}}}, "species": [{"species": "SiCpCl3", "name": "trichloro(cyclopentadienyl)silane", "formula": "C5H5Cl3Si", "spin": "singlet", "starts_relaxed": {"by the learned potential": 24, "by DFT, until clearly higher": 1}, "in_PBE0-D3(BJ)": {"bonds_to_the_centre": [{"ligand": "Cp", "count": 1, "binds": "by 1 of its 5 possible donor atoms", "distances_Å": {"Si–C": [1.872, 2.725, 2.726, 3.561, 3.561]}, "sum_of_those_bonds'_orders": 0.89, "relaxed_force_constant_N_per_m": 263, "ligand's_intrinsic_charge_e": -0.26}, {"ligand": "Cl", "count": 2, "distances_Å": {"Si–Cl": 2.041}, "bond_order": 0.89, "relaxed_force_constant_N_per_m": 283, "ligand's_intrinsic_charge_e": -0.31}, {"ligand": "Cl", "count": 1, "distances_Å": {"Si–Cl": 2.028}, "bond_order": 0.92, "relaxed_force_constant_N_per_m": 298, "ligand's_intrinsic_charge_e": -0.29}], "angles_degrees": {"Cl–Si–Cl": [108, 109], "Cl–Si–Cp": [109, 110, 113]}, "centre's_charge_e": {"intrinsic": 1.16, "Bader": 2.89}, "dipole_moment_D": 1.75, "highest_filled_level_eV": -6.88, "orbital_gap_eV": 5.72, "zero_point_energy_kJ_per_mol": 235.1, "entropy_at_298_K_J_per_mol_K": 411, "strongest_harmonic_infrared_bands_[cm⁻¹,km/mol]": [[526, 86], [600, 285], [724, 139], [795, 31], [1023, 87]], "atoms_Å": "Si 0.000 0.000 0.000; C 0.526 3.163 -1.549; C 1.261 2.077 -1.233; C 0.891 1.641 0.138; C -0.091 2.659 0.591; C -0.309 3.522 -0.422; H 0.547 3.686 -2.495; H 1.976 1.564 -1.859; H 1.727 1.451 0.818; H -0.561 2.657 1.563; H -1.001 4.353 -0.407; Cl -0.616 -0.597 1.852; Cl -1.613 0.091 -1.225; Cl 1.284 -1.416 -0.715"}}, {"species": "SiCl3", "name": "silicon trichloride", "formula": "Cl3Si", "spin": "doublet", "⟨S²⟩_in_ωB97M-V": 0.752, "starts_relaxed": {"by the learned potential": 16, "by DFT, until clearly higher": 3}, "in_PBE0-D3(BJ)": {"bonds_to_the_centre": [{"ligand": "Cl", "count": 3, "distances_Å": {"Si–Cl": 2.043}, "bond_order": 0.97, "relaxed_force_constant_N_per_m": 277, "ligand's_intrinsic_charge_e": -0.28}], "angles_degrees": {"Cl–Si–Cl": [109]}, "centre's_charge_e": {"intrinsic": 0.83, "Bader": 2.2}, "centre's_intrinsic_spin_population": 0.73, "dipole_moment_D": 0.56, "highest_filled_level_eV": -7.11, "orbital_gap_eV": 3.62, "zero_point_energy_kJ_per_mol": 13.2, "entropy_at_298_K_J_per_mol_K": 320, "strongest_harmonic_infrared_bands_[cm⁻¹,km/mol]": [[162, 2], [237, 5], [470, 19], [586, 336]], "atoms_Å": "Si 0.000 0.000 0.000; Cl 1.492 -1.090 -0.872; Cl 0.584 1.951 0.158; Cl -0.384 -0.747 1.862"}}, {"species": "Cp", "name": "cyclopentadienyl radical", "formula": "C5H5", "smiles": "[CH]1C=CC=C1", "spin": "doublet", "⟨S²⟩_in_ωB97M-V": 0.767}], "run_times": ["search over shapes, conformers and spins, with the learned potential OrbMol-v2, 3 runs (4 to 14 atoms): 11 to 62 s each on 4 vCPUs (AMD EPYC).", "PBE0-D3(BJ) relaxations and vibrations, in our DFT code (14 atoms): 133 s on 8 vCPUs (AMD EPYC).", "single points in four functionals, with PBE0's charges and bond orders, in our DFT code (14 atoms): 97 s on 8 vCPUs (AMD EPYC).", "PBE0-D3(BJ) relaxations and vibrations, in our DFT code, 2 runs (4 to 10 atoms): 28 to 69 s each on 4 vCPUs (AMD EPYC).", "single points in four functionals, with PBE0's charges and bond orders, in our DFT code, 2 runs (4 to 10 atoms): 15 to 54 s each on 4 vCPUs (AMD EPYC).", "CCSD(T) in a triple-zeta basis, and MP2 in a quadruple-zeta one, in our DFT code (14 atoms): 317 s on 16 vCPUs (AMD EPYC).", "CCSD(T) in a triple-zeta basis, and MP2 in a quadruple-zeta one, in our DFT code, 2 runs (4 to 10 atoms): 19 to 66 s each on 8 vCPUs (AMD EPYC).", "PBE0-D3(BJ) single points of the two unrelaxed fragments, in our DFT code (4 atoms): 7 s on 4 vCPUs (AMD EPYC)."]}